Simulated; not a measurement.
{"formula": "BaZrO3", "space_group": "Pm-3m", "property": "effective masses", "method": {"name": "r²SCAN without spin–orbit coupling or phonons, as the bare bands' conductivity masses, averaged over each edge's carriers at 300 K", "program": "The DFT code and BoltzTraP2 26.3.1", "known_error": "In our tests against HSE06 with spin–orbit coupling, r²SCAN's mean masses were 8% off for the electrons of 12 semiconductors and 13% off for the holes of nine, which were mostly too light."}, "notes": ["The distance to the next band is the least at one k-point, among the states within 0.1 eV of the edge.", "The remaining notes are on the crystal's structure and ground state.", "The gap in r²SCAN is typically 20 to 30% too narrow, by our tests."], "structure": {"cell": {"a": 4.205}, "sites": [["Ba", "1a", 0, 0, 0], ["Zr", "1b", 0.5, 0.5, 0.5], ["O", "3c", 0, 0.5, 0.5]], "relaxed_in": "r²SCAN", "starting_structure": "a calculated one from the Open Quantum Materials Database"}, "values": {"electron_mass_mₑ": 0.55, "electron_density_of_states_mass_mₑ": 1.5, "effective_density_of_conduction_states_at_300_K_per_cm3": 4.8e+19, "conduction_bottom_at": "Γ", "distance_to_the_next_conduction_band_eV": 0.0, "hole_mass_mₑ": 2.0, "hole_density_of_states_mass_mₑ": 6.8, "effective_density_of_valence_states_at_300_K_per_cm3": 4.4e+20, "valence_top_at": "R", "distance_to_the_next_valence_band_eV": 0.0}, "ground_state": {"method": "r²SCAN", "program": "dft", "energy_above_hull_meV_per_atom": 0, "magnetic_order": "none"}, "notes_on_the_results": {"notes": ["Three bands meet at the conduction bottom.", "Three bands meet at the valence top.", "The remaining notes are on the crystal's structure and ground state.", "The crystal's relaxation began in space group P4mm with 5 atoms in the primitive cell, and ended within 0.03 Å of the higher symmetry of space group Pm-3m."]}, "run_times": {"this_property": ["r²SCAN single point with band energies, 6 runs (5 atoms, 128 k-points): from 2 s (bands at 40 k-points) to 4 s (bands at 320 k-points) on 4 vCPUs (AMD EPYC), summing to 20 s.", "BoltzTraP2, band interpolation and Boltzmann transport (5 atoms, 6 bands, 476 irreducible k-points): 55 s on 4 vCPUs (AMD EPYC).", "Together these used 5.0 vCPU-minutes."]}}